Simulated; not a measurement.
{"formula": "ZnO", "space_group": "P6_3mc", "property": "a dopant's or impurity's charge states, levels and formation energy", "of": {"defect": "H on O's site"}, "series": ["Guests on O's site in ZnO (P6_3mc)", "H on O's site in different crystals"], "results": {"r²SCAN": {"method": {"name": "r²SCAN supercell at one k-point, searched from several starting structures in PBEsol, corrected for its size, and set against HSE06's band edges, with the energies of the states that are stable or nearly so from a larger supercell of 140 atoms", "program": "VASP 6.6.1 for the supercells and the alignment of the band edges, and our DFT code for the host's permittivities, gap in HSE06 and competing phases, with our own scripts for the search, the relaxations and the size correction", "known_error": "As it's run here, 16 levels of single donors were 0.12 eV from measured ones on average, or 39% of their mean depth. It gave no value for 4 more, which may be the harder ones. The tests of the method as it's run here weren't blind: the calculation, and our rules for which values count, were refined after results on those cases had been seen, though nothing was fitted to them. With earlier builds and no larger supercell, a blind test missed our pass mark on 20 donors, whose depths were 0.15 eV from measured ones on average (75% of the mean depth). Formation energies were checked only for 8 interstitial 3d metals in Si, and were 0.43 eV (16%) from measured ones on average, and mostly too low.", "formation_energies": "They are VASP's, all lowered by 0.12 eV, which is our DFT code's difference from it on single points at a charge of +1, each with its own elements. That is because VASP's PAW files here are lighter."}, "values": {"host_band_gap_in_HSE06_eV": 2.54, "stable_charges": [1, 0], "transition_levels": [{"charges": "+1/0", "rests_on": "a hydrogen-like model with r²SCAN's band mass", "above_valence_band_eV": 2.51, "below_conduction_band_eV": 0.03, "kind": "shallow donor"}], "formation_energy_with_fermi_level_at_valence_band_top_eV": {"+1": -0.89, "0": 1.62}, "formation_energy_with_fermi_level_in_mid_gap_eV": 0.39, "growth_for_these_energies": {"favours_the_defect": "most", "chemical_potentials_from_elements_at_0_K_eV": {"H": -0.71, "O": -3.28}, "in_equilibrium_with": ["H₂ gas at 1000 K and 1 bar", "elemental Zn"]}}, "bader_charges": {"method": "Bader's partition of r²SCAN's density in our DFT code, on VASP's structures and spins, in units of e. They are usually much smaller than formal charges.", "by_the_cell's_charge": {"+1": {"guest": -0.5, "atom_that_it_replaces": -1.29, "nearest_neighbours": [{"element": "Zn", "count": 4, "mean_charge": 1.23, "in_the_perfect_crystal": 1.29}]}}}, "second_code": {"method": "Our DFT code repeated the stable states in r²SCAN as single points on VASP's structures and spins, with its own PAW files and its own energies of the elements. It then searched each for a lower electronic state, with the spin free and the atoms held. The structures, the band edges, any change in a larger supercell and any hydrogen-like estimate are taken from the first calculation, so those aren't checked.", "formation_energy_from_the_elements_in_mid_gap": {"VASP_eV": 3.08, "dft_eV": 2.96, "difference_as_percent": -3.8}, "search_by_charge": {"+1": "It found no state more than 0.05 eV lower."}}}, "HSE06": {"method": {"name": "HSE06 supercell at one k-point, with the atoms relaxed from where r²SCAN left them after a search in PBEsol, and corrected for its size, with r²SCAN's changes of energy in a larger supercell of 140 atoms", "program": "Our DFT code, after the semilocal runs in VASP 6.6.1, with our own scripts for the search, the relaxations and the size correction", "known_error": "As it's run here, 19 levels of single donors were 0.10 eV from measured ones on average, or 32% of their mean depth. It gave no value for 1 more, which may be the harder ones. The tests of the method as it's run here weren't blind: the calculation, and our rules for which values count, were refined after results on those cases had been seen, though nothing was fitted to them. With an earlier build of VASP, no larger supercell and the atoms held, a blind test missed our pass mark on 20 donors, whose depths were 0.13 eV from measured ones on average (59% of the mean depth)."}, "values": {"host_band_gap_eV": 2.54, "stable_charges": [1, 0], "transition_levels": [{"charges": "+1/0", "rests_on": "a hydrogen-like model with r²SCAN's band mass", "above_valence_band_eV": 2.51, "below_conduction_band_eV": 0.03, "kind": "shallow donor"}]}}, "DD-RSH-CAM": {"method": {"name": "DD-RSH-CAM supercell at one k-point, with the atoms relaxed from where r²SCAN left them after a search in PBEsol, and corrected for its size, with r²SCAN's changes of energy in a larger supercell of 140 atoms", "program": "Our DFT code, after the semilocal runs in VASP 6.6.1, with our own scripts for the search, the relaxations and the size correction", "known_error": "As it's run here, 20 levels of single donors were 0.15 eV from measured ones on average, or 50% of their mean depth, and mostly too deep. The tests of the method as it's run here weren't blind: the calculation, and our rules for which values count, were refined after results on those cases had been seen, though nothing was fitted to them. With an earlier build of VASP, no larger supercell and the atoms held, a blind test missed our pass mark on 17 donors, whose depths were 0.19 eV from measured ones on average (79% of the mean depth)."}, "values": {"host_band_gap_eV": 3.94, "stable_charges": [1, 0], "transition_levels": [{"charges": "+1/0", "rests_on": "a hydrogen-like model with r²SCAN's band mass", "above_valence_band_eV": 3.91, "below_conduction_band_eV": 0.03, "kind": "shallow donor"}]}}}, "agreement": "The functionals r²SCAN, HSE06 and DD-RSH-CAM agree that this defect can turn positive (a donor level), and that it is stable at a charge of +1 and 0. A level counts here however deep it is, and needn't dope the crystal. The one level that can be compared is (+1/0): r²SCAN, HSE06 and DD-RSH-CAM make it shallow by the same hydrogen-like model, and differ by under 1% of the gap. These results aren't independent: the hybrids start from r²SCAN's structures and spins, or from each other's, and try no other charge, and r²SCAN takes HSE06's band edges.", "formation_energy_from_the_elements_in_mid_gap": {"about": "The guest comes from its element at 0 K, and any atom that it replaces returns to its own, so no compound limits their chemical potentials. The Fermi level is in the middle of HSE06's gap, and each method has its own lowest charge there. The elements have r²SCAN's structures and magnetic orders in each method, but for weak moments and moves worth under 0.05 eV, and any change that r²SCAN found in a larger supercell is added in each. Unless it's noted otherwise, the r²SCAN and rev-vdW-DF2 values are VASP's, shifted by our DFT code's difference from it on single points in r²SCAN. The HSE06 value comes from the same code and supercells as its levels, with no dispersion forces. The rev-vdW-DF2 value comes from single points in VASP on r²SCAN's structures and spins, at each charge within 0.5 eV of the lowest in r²SCAN. HSE06's and rev-vdW-DF2's formation energies haven't been checked against measurements.", "r²SCAN": {"program": "VASP, shifted towards our DFT code", "charge": 1, "energy_eV": 2.96}, "HSE06": {"program": "our DFT code", "charge": 1, "energy_eV": 2.71, "by_charge_with_fermi_level_at_valence_band_top_eV": {"+1": 1.44}}, "rev-vdW-DF2": {"program": "VASP, shifted towards our DFT code", "charge": 1, "energy_eV": 2.82}, "agreement": {"on_the_sign": "they agree", "spread_eV": 0.25, "spread_as_percent_of_the_mean_size": 9}}, "explaining_quantities": {"about": "These are for the first supercell, and the charges that came out stable, except those whose energy is only an estimate. Each functional relaxes from the last one's structure, and stops once it's predicted to gain under 8 meV more (16 in r²SCAN, after its first step), so distances may be a few hundredths of an Å off its own minimum, or still the last one's. One k-point can split bonds that should be equal, by as much as 6% for a soft centre in a narrow gap, and so a splitting of that size doesn't show a real distortion. A guest's move off its site may be false too. Orbitals are Kohn–Sham ones at the supercell's one k-point, which misses the band edges, and count from that functional's own valence-band top with no correction for the cell's charge, so they aren't transition levels. The nearest atoms needn't all be bonded.", "host_band_edges_on_r²SCAN's_structure_with_the_mean_potentials_aligned": {"r²SCAN": {"valence_band_top_eV": 0.0, "conduction_band_bottom_eV": 1.23}, "HSE06": {"valence_band_top_eV": -0.91, "conduction_band_bottom_eV": 1.63}}, "host_static_permittivity_in_r²SCAN_principal_values": [8.8, 8.8, 9.7], "r²SCAN": {"moments_and_shares": "within VASP's atomic spheres", "nearest_atoms_of_the_replaced_atom_Å": {"Zn": [1.97, 1.97, 1.97, 1.98]}, "by_charge": {"+1": {"no_atom_moved_in_this_functional": true, "nearest_atoms_Å": {"Zn": [1.97, 2.03, 2.04, 2.05]}, "guest_off_its_site_Å": 0.03, "largest_move_of_a_host_atom_Å": 0.07, "the_cell's_moment_μB": 0, "highest_filled_orbital": {"eV": -0.17, "percent_on_the_guest": 0}, "lowest_empty_orbital": {"eV": 2.12, "percent_on_the_guest": 1}}}}, "HSE06": {"moments_and_shares": "Hirshfeld's and Voronoi's, in our DFT code", "nearest_atoms_of_the_replaced_atom_Å": {"Zn": [1.97, 1.97, 1.97, 1.98]}, "by_charge": {"+1": {"nearest_atoms_Å": {"Zn": [2.01, 2.07, 2.07, 2.08]}, "guest_off_its_site_Å": 0.02, "largest_move_of_a_host_atom_Å": 0.1, "the_cell's_moment_μB": 0, "highest_filled_orbital": {"eV": -0.19, "percent_on_the_guest": 0}, "lowest_empty_orbital": {"eV": 3.42, "percent_on_the_guest": 2}}}}, "DD-RSH-CAM": {"moments_and_shares": "Hirshfeld's and Voronoi's, in our DFT code", "nearest_atoms_of_the_replaced_atom_Å": {"Zn": [1.97, 1.97, 1.97, 1.98]}, "by_charge": {"+1": {"nearest_atoms_Å": {"Zn": [2.05, 2.09, 2.1, 2.13]}, "guest_off_its_site_Å": 0.02, "largest_move_of_a_host_atom_Å": 0.14, "the_cell's_moment_μB": 0, "highest_filled_orbital": {"eV": -0.21, "percent_on_the_guest": 0}, "lowest_empty_orbital": {"eV": 4.83, "percent_on_the_guest": 2}}}}}, "structure": {"host": {"relaxed_in": "r²SCAN", "relaxed_by": "our DFT code", "cell": {"a": 3.235, "c": 5.212}, "sites": [["Zn", "2b", "1/3", "2/3", 0], ["O", "2b", "1/3", "2/3", 0.3796]], "starting_structure": "a measured one from the Crystallography Open Database"}, "defect_in_r²SCAN": {"supercell_vectors_Å": [[9.706, 0.0, 0.0], [4.853, 8.406, 0.0], [0.0, 0.0, 10.423]], "the_16_nearest_atoms_from_the_guest_by_charge_Å": {"+1": [["Zn", -1.62, -0.93, 0.62], ["Zn", 0.03, 0.02, -2.02], ["Zn", 1.69, -0.95, 0.64], ["Zn", 0.02, 1.95, 0.64], ["O", -1.57, -0.9, 2.56], ["O", -1.57, -0.9, -2.58], ["O", 1.63, -0.9, 2.57], ["O", 1.64, -0.9, -2.57], ["O", 0.03, 1.88, -2.57], ["O", -1.58, -2.77, -0.02], ["O", 0.03, 1.87, 2.58], ["O", -3.19, 0.02, -0.02], ["O", 1.63, -2.77, -0.02], ["O", -1.59, 2.8, -0.02], ["O", 3.24, 0.02, -0.02], ["O", 1.63, 2.8, -0.02]]}}}, "notes": {"on all the methods": ["Charges from +1 to −1 were calculated, in a supercell of 72 atoms whose images lie 9.7 Å apart. There, at one mean-value k-point, away from Γ, VASP relaxed 25 defect structures with PBEsol, and then, with r²SCAN, the best at each charge that the defect held. A relaxation stops, often at its first step in the second functional, once it is predicted to gain under 4 meV more in the first or 8 meV in the second (16 after its first step), and that gain is counted. One that runs out of steps may have up to 50 meV left. The size correction (after Kumagai and Oba) uses a static permittivity of 8.8 to 9.7 by axis. Of the structures in PBEsol, 12 began from random distortions, at a charge of +1. Where PBEsol left other forms near the best there, the lowest few were relaxed in r²SCAN too. Last, one in PBEsol began from the best structure of a nearby charge. That stage found no clearly lower state that is counted. Since the first supercell's size can decide between close structures, two more of them, at a charge of +1, were relaxed in r²SCAN in a larger one too. No clearly lower state came of that.", "At a charge of −1 the extra electrons spread widely from each of the search's usual starting structures that settled in PBEsol, whose conduction band lies too low. So four distorted starting structures were relaxed again at a k-point where that band lies 1.33 eV higher. The lowest structure that kept those electrons localised was relaxed in r²SCAN at the usual k-point, and kept them there too.", "Only the nearest neighbours are listed, so longer bonds may be left out.", "Every value leaves out spin–orbit coupling, which in r²SCAN narrows the host's gap by 0.02 eV (2%).", "The host was relaxed with its symmetry kept. On a coarser k-mesh that both codes took, VASP's gap with the supercell's PAW files differs from our DFT code's in HSE06 by −0.058 eV (−2.3%), and in DD-RSH-CAM by −0.083 eV (−2.1%). The conduction-band bottom is set by our DFT code's gap, so depths below it from VASP's cells would change by as much against VASP's own.", "DD-RSH-CAM's share of exact exchange comes from the electronic permittivity in r²SCAN, and wasn't made self-consistent. Fitted to the screening in the random-phase approximation on r²SCAN's bands, its inverse range is 1.40 Å⁻¹.", "The search can still miss a lower structure. In 91 settled defects of a random sample, twelve further random starting structures at each charge that they held lowered the least energy at some Fermi level by over 0.1 eV in 11, in r²SCAN's first supercell. The median of those falls was 0.4 eV (17% of the gap), and the largest 1.9 eV. Counting unstable charges too, 27 of 424 states fell by over 0.1 eV. This record's values include no such further random structures.", "To scale any error here, 0.1 eV is 3.9% of this crystal's gap in HSE06. The tests and other runs of ours that the methods' notes cite mostly used earlier builds of the programs."], "on r²SCAN": ["Aligned by the mean electrostatic potential, HSE06's valence-band top lies 0.92 eV below r²SCAN's, and its conduction-band bottom 0.40 eV above r²SCAN's, whose gap is 1.23 eV with the supercell's settings. Unless it is said below, a deep level stays put while those edges move, so its depth changes by that edge's shift.", "With r²SCAN, VASP also relaxed the states that are stable or nearly so in a larger supercell, of 140 atoms whose images lie 12.4 Å apart, and corrected them likewise. That changed their energies by +0.02 eV at +1. The results include those changes, while the structures are the first cell's. Any other charge takes the change of the nearest one that was repeated. Counting from the valence-band top, the first cell alone gave (+1/0) shallow, about 0.034 eV from the conduction-band bottom by a hydrogen-like model.", "The level (+1/0) is shallow: no deeper state of its electron was found by a search that began in PBEsol, and a hydrogen-like model with a calculated band mass of 0.2 free-electron masses binds it by roughly 0.034 eV.", "At a charge of +1, it has 4 Zn at 1.97 to 2.05 Å, where O had 4 Zn at 1.97 Å.", "With the Fermi level at the valence-band top, the formation energy is 5.88 eV at a charge of −1. By these runs that charge is never stable, and in a larger cell the defect may not keep it.", "H₂ and O₂ are taken as no richer than at 1000 K and 1 bar, and all else is at 0 K. With the Fermi level less than 0.89 eV above the valence-band top its energy is below zero, so it would form until it had pushed the Fermi level back.", "HSE06 often makes so wide a gap too narrow, by a few tenths of an eV or, in the widest, by over 2 eV, so levels may lie further from one edge or both than is given, and one just inside the true gap may be missed. The edges' error also passes into the formation energies of charged states, and of those with a shallow or localised carrier.", "The chemical potentials rest on energies at 0 K in r²SCAN, by our DFT code, of the elements, the host and any competing phases, each relaxed within its symmetry and searched for lower magnetic states in small cells. Those phases were picked from lists of known and predicted crystals by earlier calculations and learned potentials' estimates, so one may have been missed. Unmeasured cells that seem to be only the host with a little of the guest weren't counted."], "on HSE06": ["Our DFT code then relaxed the perfect cell and three of the defect's structures in HSE06, on the same lattice. The perfect cell's atoms moved by up to 0.01 Å, which gained 0.00 eV, and the defect's structures were given the same moves beforehand. The valence-band top and the gap of 2.54 eV are HSE06's by our DFT code for the crystal's own cell, whose atoms were relaxed likewise, but on a k-mesh and with its symmetry kept. That hardly changed the gap.", "At each structure's end our DFT code searched for a lower electronic state, with the net spin free. The atoms were held in that search, so it can miss a state that is lower only once they have moved. For the states that count it found none more than 0.03 eV lower.", "With r²SCAN, VASP also relaxed the states that are stable or nearly so in a larger supercell, of 140 atoms whose images lie 12.4 Å apart, and corrected them likewise. That changed their energies by +0.02 eV at +1. HSE06 wasn't run in that cell, and its energies at those charges are given the same changes. Any other charge takes the change of the nearest one that was repeated.", "As the Fermi level rises through the gap, the defect's charge goes from +1 to 0. (+1/0) is shallow: no deeper state of its electron was found, and a hydrogen-like model with a calculated band mass of 0.2 free-electron masses binds it by roughly 0.034 eV. No negative state was found to be stable in the gap.", "Counting from the valence-band top, the study from r²SCAN's energies, in the same gap, has (+1/0) shallow, about 0.034 eV from the conduction-band bottom by a hydrogen-like model.", "At a charge of +1, it has 4 Zn at 2.01 to 2.08 Å, where O had 4 Zn at 1.97 Å.", "In HSE06 some of the charge is in a band at a charge of 0, so that state is left out.", "The defect's own relaxation in HSE06 gained 0.02 eV at +1 and 0.03 eV at −1.", "These further numbers aren't settled. A state at a charge of 0 isn't counted, since some of the charge is in a band. If it is counted, then by HSE06's own states, at +1, 0 and −1, (+1/0) lies 0.56 eV inside the conduction band. The energy of so spread an electron depends on the cell. At its one k-point, the perfect crystal's lowest empty level lies 0.87 eV above the conduction-band bottom, and the electron gains up to 0.15 eV by exchange with itself.", "A shallow level's depth isn't the hybrid's own, since the model takes the mass and permittivity that the study in r²SCAN used. HSE06 often makes so wide a gap too narrow, by a few tenths of an eV or, in the widest, by over 2 eV, so levels may lie further from one edge or both than is given, and one just inside the true gap may be missed."], "on DD-RSH-CAM": ["Our DFT code then relaxed the perfect cell and three of the defect's structures in DD-RSH-CAM, on the same lattice. The perfect cell's atoms moved by up to 0.01 Å, which gained 0.01 eV, and the defect's structures were given the same moves beforehand. The valence-band top and the gap of 3.94 eV are DD-RSH-CAM's by our DFT code for the crystal's own cell, whose atoms were relaxed likewise, but on a k-mesh and with its symmetry kept. That hardly changed the gap. DD-RSH-CAM's share of exact exchange falls from 100% at short range to 23% at long range, which is the inverse of the crystal's electronic permittivity, and is half way between at 0.3 Å.", "At each structure's end our DFT code searched for a lower electronic state, with the net spin free. The atoms were held in that search, so it can miss a state that is lower only once they have moved. For the states that count it found none more than 0.03 eV lower.", "With r²SCAN, VASP also relaxed the states that are stable or nearly so in a larger supercell, of 140 atoms whose images lie 12.4 Å apart, and corrected them likewise. That changed their energies by +0.02 eV at +1. DD-RSH-CAM wasn't run in that cell, and its energies at those charges are given the same changes. Any other charge takes the change of the nearest one that was repeated.", "As the Fermi level rises through the gap, the defect's charge goes from +1 to 0. (+1/0) is shallow: no deeper state of its electron was found, and a hydrogen-like model with a calculated band mass of 0.2 free-electron masses binds it by roughly 0.034 eV. No negative state was found to be stable in the gap.", "Counting from the valence-band top, the study from r²SCAN's energies, in HSE06's gap of 2.5 eV, has (+1/0) shallow, about 0.034 eV from the conduction-band bottom by a hydrogen-like model.", "At a charge of +1, it has 4 Zn at 2.05 to 2.13 Å, where O had 4 Zn at 1.97 Å.", "In DD-RSH-CAM some of the charge is in a band at a charge of 0, so that state is left out.", "The defect's own relaxation in DD-RSH-CAM gained 0.06 eV at +1 and 0.14 eV at −1.", "These further numbers aren't settled. A state at a charge of 0 isn't counted, since some of the charge is in a band. If it is counted, then by DD-RSH-CAM's own states, at +1, 0 and −1, (+1/0) lies 0.28 eV inside the conduction band. The energy of so spread an electron depends on the cell. At its one k-point, the perfect crystal's lowest empty level lies 0.88 eV above the conduction-band bottom, and the electron gains up to 0.43 eV by exchange with itself.", "A shallow level's depth isn't the hybrid's own, since the model takes the mass and permittivity that the study in r²SCAN used. In our tests on oxides of Zn, Cd or main-group metals, DD-RSH-CAM's gap was usually wider than the measured one, in nine of them by 0.7 eV on average. So this gap may be too wide, and levels may lie nearer one edge or both than is given."]}, "run_times": ["HSE06 single point, with a search for lower states, in our DFT code (72 atoms): 211 s on 8 vCPUs (AMD EPYC).", "HSE06 relaxation, with a search for lower states, in our DFT code (72 atoms): 136 s on 8 vCPUs (AMD EPYC).", "HSE06 band edges of the host in our DFT code (4 atoms): 7 s on 16 vCPUs (AMD EPYC).", "HSE06 relaxation of the host's own cell in our DFT code (4 atoms): 24 s on 8 vCPUs (Intel Xeon).", "HSE06 band edges of the host in our DFT code (4 atoms): 31 s on 8 vCPUs (Intel Xeon).", "HSE06 relaxation, with a search for lower states, in our DFT code, 3 runs (72 atoms): 19 to 24 s each on one H200.", "DD-RSH-CAM single point, with a search for lower states, in our DFT code (72 atoms): 329 s on 8 vCPUs (AMD EPYC).", "DD-RSH-CAM relaxation, with a search for lower states, in our DFT code (72 atoms): 205 s on 8 vCPUs (AMD EPYC).", "DD-RSH-CAM band edges of the host in our DFT code (4 atoms): 9 s on 16 vCPUs (AMD EPYC).", "DD-RSH-CAM relaxation of the host's own cell in our DFT code (4 atoms): 46 s on 8 vCPUs (Intel Xeon).", "DD-RSH-CAM band edges of the host in our DFT code (4 atoms): 44 s on 8 vCPUs (Intel Xeon).", "DD-RSH-CAM relaxation, with a search for lower states, in our DFT code, 3 runs (72 atoms): 24 to 33 s each on one H200.", "HSE06 single point of a reference in our DFT code, 2 runs (2 atoms): 5 to 10 s each on 8 vCPUs (AMD EPYC).", "r²SCAN single point, with a search for lower states, in our DFT code, 2 runs (72 atoms): 29 s each on 8 vCPUs (AMD EPYC).", "r²SCAN single point of a reference in our DFT code, 2 runs (2 atoms): 4 to 9 s each on 8 vCPUs (AMD EPYC)."]}